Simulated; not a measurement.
{"fragment": "HCHO", "formula": "CH2O", "covered_by": "CH2CHCH2*, 3 in the cell, or 2.9 a nm²", "face": "Ru(0001)", "about": "Part of a network of reactions for the thermal atomic layer deposition of Ru on itself. The slab was cut from the crystal at rev-vdW-DF2's lattice (a = 2.711, c = 4.276 Å), and is 6.4 Å thick, with its lowest 50% of atoms held. In rev-vdW-DF2's tests of this slab with Cl, CO and an adatom, a finer k-mesh than the energies' moved an energy of adsorption by up to 0.01 eV (0.5%), a wider cell (where the site was the same) by 0.01 eV (0.6%), and more held layers by 0.07 eV (3.3%), where the percentages are of those energies' mean size.", "method": "Plane-wave PAW DFT in our DFT code. rev-vdW-DF2 made the structures and vibrations, from starts that learned potentials proposed, and r²SCAN+rVV10, optB88-vdW and RPBE are single points on those structures. optB88-vdW is close kin to rev-vdW-DF2, so their agreement shows little. RPBE has no dispersion, so it binds large fragments too weakly, to the slab and to each other. A star marks what is adsorbed. Energies are electronic, with no zero-point energy unless they say so. PET-MAD ran with D3 dispersion. The slab is Ru64, with its lowest 32 atoms held, in a cell of 1.02 nm² by 22.5 Å, with a dipole correction. Its k-mesh is 2×2 shifted for structures and 3×3 shifted for energies, which are extrapolated from a Gaussian smearing of 0.2 eV. Each energy had a search for lower electronic states. rev-vdW-DF2's also tested for a magnet, and the other methods have spin only where it found one. In a bond or a structure the slab's atoms are marked (s) and the layer's (l), and z is from the slab's highest atom under the layer alone. Atoms count as bonded within 1.22 times the sum of their covalent radii plus 0.1 Å, and hollows of different stacking aren't told apart. Wavenumbers are with the slab held still, so by the reduced mass the stretch of a bond to one of its atoms is too low, by up to about half where that atom is much the lighter. The layer is held still too, so the stretch of a heavy atom's bond to one of its light atoms can be several times too low. The layer's copies are spectators, and whatever the equation names is added to them. Every structure has that same count, which stay whole on the slab but are arranged anew, and its energy is taken against the layer alone, as its own search arranged it, which needn't be the lowest way. What is added can squeeze the spectators into the rest of a small cell, which can cost more than on a wide face at this coverage. Only a metal atom that is added, bare or in a complex, may bond to spectators, and not if one of its ligands is their like. Any other bond to one counts as another species, and so as another step. Whether such a layer would form, or last at a process's temperature, isn't tested here.", "the_layer_alone_in_rev-vdW-DF2": {"copies_by_their_bonds": {"C to 1 Ru (×3)": 2, "C to 1 Ru; C to 2 Ru (×2)": 1}}, "known_errors": ["Against 9 binding energies of H, O and small molecules on Ru, Rh and Ir, derived from measurements, the mean absolute error was 0.33 eV (29% of the mean size) in rev-vdW-DF2, 0.49 (43%) in r²SCAN+rVV10, 0.33 (29%) in optB88-vdW and 0.29 (25%) in RPBE. In rev-vdW-DF2, all of them were too strong. RPBE's error is mostly that of NH₃ and two alkanes, which it binds too weakly or not at all. In rev-vdW-DF2, 7 differences between them of over 0.2 eV (0.61 on average) were 25% off, and 100% had the right sign. So rev-vdW-DF2 missed our pass mark (0.2 eV and 25%, with differences under 50% off and 85% right in sign). Trends between faces are barely tested. No measured case had a halogen, a precursor or a large ligand, or was on Mo or a compound.", "That check is of clean faces. Among spectators only two values were checked, water's binding among O on Ru and CO's barrier to burning among O on Rh (with 0.44 of a layer, against the measured 0.5), and the mean absolute error was 0.18 eV (20% of the mean size) in rev-vdW-DF2, 0.33 (37%) in r²SCAN+rVV10, 0.18 (21%) in optB88-vdW and 0.27 (30%) in RPBE. These are too few for a pass.", "A lower arrangement may exist. A fragment that is no step's reactant has seldom had such a start.", "Of 161 random states and tops on covered faces, a search twice as long from another seed found one lower by over 0.1 eV for 29 (18%), by 1.12 eV at most, and only a higher one for 25. It found one for 1 of the 2 that had none.", "In 14 random cases with no spin in the narrower cells, VASP's r²SCAN+rVV10 gave the saddles' heights over their two ends within 0.008 eV of this program's on average (1.0% of their mean size), and 0.04 eV at worst."], "search": "The learned potential PET-MAD relaxed 72 starts, and then 32 changes to the lowest. Another learned potential relaxed the lowest again. DFT relaxed 5 of the proposed structures.", "reaction": "HCHO(g) → HCHO*", "its_energy_eV": {"covered": {"rev-vdW-DF2": -1.49, "r²SCAN+rVV10": -1.75, "optB88-vdW": -1.39, "RPBE": -0.42, "range": "1.33 eV, 105% of their mean size (0.36 eV without RPBE)", "signs": "agree"}, "clean": {"rev-vdW-DF2": -1.39, "r²SCAN+rVV10": -1.61, "optB88-vdW": -1.36, "RPBE": -0.59}}, "rise_from_the_clean_face_eV": {"rev-vdW-DF2": -0.09, "r²SCAN+rVV10": -0.14, "optB88-vdW": -0.03, "RPBE": 0.17, "range": "0.31 eV, 288% of their mean size (0.11 eV without RPBE)", "signs": "differ, but only by RPBE's"}, "in_rev-vdW-DF2": {"bonded": "C to 2 Ru; H to 1 Ru; O to 1 Ru", "bonded_on_the_clean_face": "C to 1 Ru; O to 2 Ru", "bonds_to_the_slab_Å": {"C1–Ru(s)": [2.15, 2.37], "H3–Ru(s)": [1.88], "O4–Ru(s)": [2.06]}, "own_bonds_Å": {"C1–H2": 1.11, "C1–H3": 1.2, "C1–O4": 1.36}, "bader_charge_e": -0.67, "bader_charges_e": {"C1": 0.35, "H2": 0.03, "H3": -0.05, "O4": -1.0}, "work_function_eV": {"the_layer_alone": 3.92, "with_it": 3.97}, "wavenumbers_cm-1": "166 180 291 384 457 563 995 1034 1180 1456 1961 2854", "to_the_nearest_spectators_Å": ["H3–H(l) 2.28", "O4–H(l) 2.30", "O4–H(l) 2.95"], "structure_Å": "C1 0.00 0.00 1.74; H2 0.41 -0.61 2.58; H3 -1.16 -0.30 1.79; O4 0.16 1.34 1.91; Ru(s) -1.49 -0.40 -0.06; Ru(s) 1.16 -0.45 -0.02; Ru(s) -0.11 1.95 -0.04; H(l) -2.66 -1.86 2.53; H(l) -2.02 1.64 2.58; H(l) 3.09 1.47 2.22"}, "run_times": ["a search for a fragment's layers with the learned potential PET-MAD (136 atoms): 3,846 s on 16 vCPUs (AMD EPYC).", "anneals by molecular dynamics, and relaxations with a learned potential, and not DFT (88 atoms): 125 s on one shared H100.", "relaxations with a learned potential, and not DFT, 2 runs (88 to 92 atoms): 2 s each on one shared H100.", "rev-vdW-DF2 relaxation of a slab in our DFT code, 9 runs (88 to 92 atoms): 64 to 311 s each on 16 vCPUs (AMD EPYC, Intel Xeon).", "rev-vdW-DF2 single point on a slab in our DFT code, with a search for lower electronic states, 5 runs (88 to 92 atoms): 33 to 493 s each on 16 vCPUs (AMD EPYC, Intel Xeon).", "a search for a fragment's poses with the learned potential PET-MAD (68 atoms): 86 s on 16 vCPUs (AMD EPYC).", "a search for a fragment's poses among spectators with the learned potential PET-MAD (92 atoms): 291 s on 16 vCPUs (AMD EPYC).", "r²SCAN+rVV10 single point on a slab in our DFT code, with a search for lower electronic states, 2 runs (88 to 92 atoms): 127 to 179 s each on 16 vCPUs (AMD EPYC, Intel Xeon).", "optB88-vdW single point on a slab in our DFT code, with a search for lower electronic states, 2 runs (88 to 92 atoms): 106 to 138 s each on 16 vCPUs (Intel Xeon).", "RPBE single point on a slab in our DFT code, with a search for lower electronic states, 2 runs (88 to 92 atoms): 78 to 118 s each on 16 vCPUs (Intel Xeon).", "rev-vdW-DF2 force constants of an adsorbate by finite differences in our DFT code (92 atoms): 275 s on 16 vCPUs (AMD EPYC)."]}